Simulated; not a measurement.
{"formula": "C12H13N2O8V", "space_group": "P-1", "property": "orbital make-up of the electronic states", "method": {"name": "r²SCAN+rVV10, with Löwdin's projections of the states", "program": "our DFT code", "known_error": "In our tests on 61 crystals, our DFT code and VASP agreed within 0.05 eV on a centre and 1 point on a share nine times in ten, but another choice of orbitals often changes a share by 10 to 60% of itself, and typically moves a centre by 0.1 eV, or by 0.3 for an early metal's d and 0.7 for a metal's p."}, "notes": ["Our DFT code projects the states on free atoms' orbitals, made orthogonal by Löwdin's method, and our own script averages over energy, so counts and shares are approximate.", "A shell's centre is the mean energy of the middle 80% of its filled states, over all its element's atoms, and its marks are the means around their 10% and 90% points. Its count includes its share of the bonds, so a formally empty shell has one too.", "What a shell has below the lowest energy that is counted, as in the 2s bands of N, O and F, is left out, so its count can be short.", "Energies are from the valence-band top, and states are counted down to −12 eV. A shell may have gaps between its marks, so its centre is a mean and needn't be a level. Weight in a distant band can pull a mark far out, and the centre too.", "The shares of the highest filled and the lowest empty state are means over any states that are degenerate with them. Those within 0.3 eV can differ, since a flatter band nearby can outweigh that state.", "The rest of the states lies in shells that aren't named, such as most elements' outer s, or in no orbital, as between the atoms. Most metals' empty p shells aren't projected on, so their neighbours' counts and shares take in part of that weight.", "The remaining notes are on the crystal's structure and ground state.", "In a crystal of molecules, the gap in r²SCAN+rVV10 was typically 35 to 45% narrower than by G₀W₀ in our tests."], "values": {"filled_shells": {"N 2p": {"electrons_per_atom": 3.5, "centre_eV": -5.01, "lower_mark_eV": -9.8, "upper_mark_eV": -1.3}, "H 1s": {"electrons_per_atom": 0.6, "centre_eV": -5.46, "lower_mark_eV": -9.4, "upper_mark_eV": -2.7}, "V 3d": {"electrons_per_atom": 3.0, "centre_eV": -2.33, "lower_mark_eV": -4.7, "upper_mark_eV": -1.3}, "C 2p": {"electrons_per_atom": 2.6, "centre_eV": -4.55, "lower_mark_eV": -9.6, "upper_mark_eV": -0.8}, "O 2p": {"electrons_per_atom": 4.8, "centre_eV": -2.34, "lower_mark_eV": -6.5, "upper_mark_eV": -0.3}}, "shares_within_0.3_eV_of_the_valence_band_top_percent": {"O 2p": 86, "C 2p": 10, "N 2p": 1, "V 3d": 1, "the rest": 2}, "shares_within_0.3_eV_of_the_conduction_band_bottom_percent": {"C 2p": 56, "N 2p": 20, "O 2p": 17, "V 3d": 3, "the rest": 4}, "shares_of_the_highest_filled_state_percent": {"O 2p": 93, "C 2p": 4, "the rest": 2}, "shares_of_the_lowest_empty_state_percent": {"C 2p": 56, "N 2p": 20, "O 2p": 18, "V 3d": 2, "the rest": 4}}, "structure": {"cell": {"a": 6.547, "b": 8.048, "c": 13.607, "alpha": 103.74, "beta": 97.57, "gamma": 96.06}, "sites": [["N", "2i", 0.2079, 0.3808, 0.3766], ["N", "2i", 0.2758, 0.4704, 0.9108], ["H", "2i", 0.0917, 0.0677, 0.8799], ["H", "2i", 0.1493, 0.9504, 0.295], ["H", "2i", 0.2046, -0.015, 0.4843], ["H", "2i", 0.2048, 0.4477, 0.0509], ["H", "2i", 0.2555, 0.2805, 0.6023], ["H", "2i", 0.2527, 0.3337, 0.8858], ["H", "2i", 0.2461, 0.0756, 0.8024], ["H", "2i", 0.2339, 0.7689, 0.1208], ["H", "2i", 0.3181, 0.9585, 0.0061], ["H", "2i", 0.353, 0.5, 0.7731], ["H", "2i", 0.3353, 0.8849, 0.6602], ["H", "2i", 0.39, 0.8244, 0.8314], ["H", "2i", 0.4299, 0.0842, 0.6864], ["V", "2i", 0.2109, 0.5983, 0.3168], ["C", "2i", 0.1568, 0.2375, 0.2034], ["C", "2i", 0.1763, 0.0774, 0.3478], ["C", "2i", 0.1792, 0.2251, 0.3121], ["C", "2i", 0.2049, 0.0975, 0.4534], ["C", "2i", 0.2347, 0.262, 0.5201], ["C", "2i", 0.2361, 0.4026, 0.4777], ["C", "2i", 0.2433, 0.5383, 0.0064], ["C", "2i", 0.2598, 0.7151, 0.0434], ["C", "2i", 0.2723, 0.5913, 0.5313], ["C", "2i", 0.3108, 0.8198, 0.9799], ["C", "2i", 0.3295, 0.5679, 0.8484], ["C", "2i", 0.3491, 0.7455, 0.8821], ["O", "2i", 0.0034, 0.6805, 0.2903], ["O", "2i", 0.1298, 0.1108, 0.13], ["O", "2i", 0.1708, 0.3969, 0.1969], ["O", "2i", 0.2233, 0.1284, 0.8729], ["O", "2i", 0.2604, 0.6886, 0.4679], ["O", "2i", 0.3119, 0.6449, 0.6251], ["O", "2i", 0.3075, 1.0028, 0.6854], ["O", "2i", 0.4114, 0.71, 0.2918]], "relaxed_in": "r²SCAN+rVV10", "starting_structure": "a measured one from the Crystallography Open Database"}, "ground_state": {"method": "r²SCAN+rVV10", "program": "our DFT code", "energy_above_hull_meV_per_atom": 180, "magnetic_order": "none"}, "notes_on_the_results": {"notes": ["The remaining notes are on the crystal's structure and ground state.", "Its volume ends 5% smaller than in the measured structure from which it began. The calculation leaves out thermal and zero-point expansion."]}, "run_times": {"this_property": ["Our DFT code, r²SCAN+rVV10 single point with density of states (72 atoms, 48 k-points, 315-point k-mesh for the density of states): 3.1 min on 16 vCPUs (AMD EPYC)."]}}